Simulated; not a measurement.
{"formula": "Ba2SrRhO6", "space_group": "Fm-3m", "property": "effective masses", "method": {"name": "r²SCAN without spin–orbit coupling or phonons, as the bare bands' conductivity masses, averaged over each edge's carriers at 300 K", "program": "The DFT code and BoltzTraP2 26.3.1", "known_error": "We have no test on magnets, whose masses depend strongly on the functional."}, "notes": ["The distance to the next band is the least at one k-point, among the states within 0.1 eV of the edge.", "The masses are averaged over magnetic domains.", "The moments are held in their order, which a real crystal may have lost at 300 K. Another order, even of nearly the same energy, can halve or double a heavy mass.", "The remaining notes are on the crystal's structure and ground state.", "r²SCAN can choose the wrong magnetic order, or give one to a crystal that really has none."], "caution": "Some of these results are doubtful; see the notes after them.", "values": {"electron_mass_mₑ": 1.1, "electron_density_of_states_mass_mₑ": 1.3, "effective_density_of_conduction_states_at_300_K_per_cm3": 3.7e+19, "distance_to_the_next_conduction_band_of_its_spin_eV": 0.41, "hole_mass_mₑ": 2.7, "hole_density_of_states_mass_mₑ": 4.2, "effective_density_of_valence_states_at_300_K_per_cm3": 2.2e+20, "distance_to_the_next_valence_band_of_its_spin_eV": 0.1}, "structure": {"cell": {"a": 8.545}, "sites": [["Ba", "8c", 0.25, 0.25, 0.25], ["Sr", "4a", 0, 0, 0], ["Rh", "4b", 0.5, 0.5, 0.5], ["O", "24e", 0.2759, 0, 0]], "relaxed_in": "r²SCAN", "starting_structure": "a calculated one from the Alexandria database"}, "ground_state": {"method": "r²SCAN", "program": "dft", "energy_above_hull_meV_per_atom": 10, "magnetic_order": "antiferromagnetic"}, "notes_on_the_results": {"notes": ["The gap of these bands, 0.45 eV, is well under HSE06's, 1.22, but HSE06 can overstate the gaps of such compounds, so either may be the nearer.", "The real crystal may be a metal, without these band edges.", "The magnetic cell is twice as large as the crystal's primitive cell. That folds the bands, so the next band can be the same one, brought from another wavevector.", "The remaining notes are on the crystal's structure and ground state.", "The crystal lies 10 meV per atom above another structure of this formula, one from Alexandria in space group P2_1/c.", "Without a U, the gap in r²SCAN of a compound with moments on an open d shell can be several times too narrow.", "The ground state leaves out spin–orbit coupling, which is strong on Rh, and can change or remove the moments, and with them the order and any gap."]}, "run_times": {"this_property": ["r²SCAN single point with band energies, 6 runs (20 atoms, 108 k-points, spin-polarised): from 9 s (bands at 1 k-point) to 37 s (bands at 320 k-points) on 16 vCPUs (AMD EPYC), summing to 2.3 min.", "BoltzTraP2, band interpolation and Boltzmann transport (20 atoms, 18 bands, 196 irreducible k-points): 7 s on 4 vCPUs (AMD EPYC).", "Together these used 37 vCPU-minutes."]}}